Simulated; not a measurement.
{"formula": "FeNb2O6", "space_group": "Pbcn", "property": "altermagnetism and spin splitting", "method": {"name": "r²SCAN+U (U = 2.5 eV on Fe)", "program": "dft", "known_error": "Its classing of a given order agreed with a second analysis for all 137 antiferromagnets in our tests, and r²SCAN overstated the largest splitting by 40% in the one metal that we set against photoemission (Yang et al., arXiv:2405.12575)."}, "notes": ["These values belong to the calculated collinear order, which may well not be the real one, and another order would have others.", "The splittings leave out spin–orbit coupling, and are between each band and the same band of the other spin at its k-point. Bands are paired in order of energy, which understates a splitting where they cross.", "A mean splitting is over a k-mesh with points where symmetry allows no splitting, which in our tests made it typically 5% too low, and can hide most of a small one.", "The search can miss an order that alternates from cell to cell, which would be no altermagnet. In our tests on 166 altermagnets that such a search had put below all other sorts of order, a missed one cut that lead by over 25% in a quarter of them, and lay below the altermagnet in two.", "The remaining notes are on the crystal's structure and ground state.", "In our tests on oxides, the gap in r²SCAN with a U missed measured ones by 0.5 eV on average, and was about as often too wide as too narrow.", "r²SCAN+U can choose the wrong magnetic order, or give one to a crystal that really has none."], "caution": "Some of these results are doubtful; see the notes after them.", "structure": {"cell": {"a": 14.284, "b": 5.765, "c": 5.051}, "sites": [["Fe", "4c", 0, 0.168, 0.25], ["Nb", "8d", 0.1607, 0.3171, 0.7453], ["O", "8d", 0.0807, 0.1155, 0.8985], ["O", "8d", 0.0966, 0.3987, 0.4234], ["O", "8d", 0.2444, 0.3736, 0.0724]], "relaxed_in": "r²SCAN+U (U = 2.5 eV on Fe)", "starting_structure": "a measured one from the Crystallography Open Database"}, "values": {"is_altermagnet": true, "largest_spin_moment_within_a_sphere_μB": 3.48, "wave_type": "d", "mean_splitting_in_the_top_1_eV_of_filled_states_eV": 0.0, "mean_splitting_in_the_bottom_1_eV_of_empty_states_eV": 0.01, "largest_splitting_in_those_filled_states_eV": 0.002, "is_clearly_below_other_sorts_of_order": false, "best_other_order_less_best_altermagnet_meV_per_magnetic_atom": 0.1}, "measured": ["Measured: ordered moment 3.87 μB (for Fe, 4.2 K)."], "ground_state": {"method": "r²SCAN+U", "program": "dft", "energy_above_hull_meV_per_atom": 0, "magnetic_order": "antiferromagnetic", "kind_of_order_is_decided_in_this_method": false}, "notes_on_the_results": {"notes": ["In the calculated order, spins are parallel out to 5.77 Å, and opposed in all of the Fe–Fe pairs at 7.63 Å and in none at 7.66 Å. The real crystal's pattern can be another.", "It is an altermagnet, of d-wave type. No translation or inversion takes one spin's atoms to the other's, but a twofold screw rotation does. So the two spins' bands are split, with a sign that changes across two surfaces through Γ. Of the orders that were searched, the best that isn't an altermagnet lies within 0.5 meV per Fe of it, which is too close to rank. That compares the best order of each sort on the structure and k-points of the search's rougher runs, and so leaves out what each gains by relaxing. Some planes of its magnetic atoms lie 7.1 Å apart, and with the spins reversed in every other period across those it would be no altermagnet. With no atom moved, that order lies within 0.5 meV per Fe of it, which is too close to rank. The energy that is given for the best other order counts that one too.", "The remaining notes are on the crystal's structure and ground state.", "The magnetic order is undecided, since the lowest states are too close to rank with confidence.", "The gap depends on the order: in r²SCAN+U and on the same k-points, another state, with a net moment of 4.0 μB per formula unit, has a gap that is 0.11 eV narrower."]}, "run_times": {"this_property": ["r²SCAN+U single point, 2 runs (spin-polarised): 17 s (36 atoms, 36 k-points) and 84 s (72 atoms, 18 k-points) on 16 vCPUs (AMD EPYC)."]}}